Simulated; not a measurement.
{"formula": "SrLa2ThN4", "space_group": "Fmm2", "property": "band gap", "method": {"name": "HSE06, without phonons or spin–orbit coupling, but for the values that name the coupling", "program": "dft", "known_error": "In our tests on 150 semiconductors to which it gave 1 to 4 eV, HSE06 missed the measured gap by 0.3 eV on average, and was up to about 1 eV too narrow in ionic ones."}, "notes": ["The change that spin–orbit coupling makes to the gap is from HSE06 made self-consistent with it.", "In our tests on 16 gaps under 4 eV, HSE06 with the coupling was 0.2 eV narrower than measured on average, and it can be 1 eV narrower in an ionic crystal.", "Coordinates of k are in the reciprocal axes of the conventional cell."], "values": {"band_gap_eV": 1.56, "gap_type": "direct", "valence_top_at": "zone-boundary point k = (0, 1, 0)", "conduction_bottom_at": "zone-boundary point k = (0, 1, 0)", "least_direct_gap_eV": 1.56, "band_gap_with_spin_orbit_eV": 1.27, "least_direct_gap_with_spin_orbit_eV": 1.27}, "structure": {"cell": {"a": 7.476, "b": 10.611, "c": 7.463}, "sites": [["Sr", "4a", 0, 0, 0], ["La", "8b", 0.25, 0.25, 0.2467], ["Th", "4a", 0, 0, 0.4914], ["N", "8c", 0, 0.2265, 0.5168], ["N", "8d", 0.2364, 0, 0.2706]], "relaxed_in": "r²SCAN", "starting_structure": "a calculated one, made by putting other elements into a structure from the Materials Project or the Crystallography Open Database and relaxing it with the learned potential PET-OMat"}, "ground_state": {"method": "r²SCAN", "program": "dft", "energy_above_hull_meV_per_atom": 22, "band_gap_eV": 0.92, "band_gap_with_spin_orbit_eV": 0.69, "magnetic_order": "none"}, "run_times": {"this_property": ["HSE06 single point with band energies, 2 runs (8 atoms): 9 s (32 k-points, bands at 1 k-point) and 33 s (5×5×5 k-mesh, bands at 2 k-points) on 16 vCPUs (Intel Xeon).", "HSE06+SOC single point with band energies (8 atoms, 32 k-points, bands at 1 k-point): 57 s on 16 vCPUs (Intel Xeon).", "Together these used 26 vCPU-minutes."]}}